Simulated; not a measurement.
{"material": "Zn0.67Mg0.33O with Na on 8.33% of the cation sites and compensating vacancies on 4.17% of the O sites, stress-free", "series": ["Zn0.67Mg0.33O with 2n Na on cation sites and n anion vacancies, in a cell of 48 formula units, stress-free: the number n changes"], "method": "Plane-wave PAW DFT in our DFT code, with static nuclei, in a neutral periodic cell of 48 formula units, Zn28Mg16Na4O46. Structures were searched with the learned potential PET-MAD, which also proposed the steps, and relaxed on r²SCAN+rVV10's forces at the k-point (¼, ¼, ¼). Values in r²SCAN, PBEsol and LDA are each relaxed again in that functional, on its own lattice, and HSE06's are single points on the r²SCAN+rVV10 structures. Energies, gaps and charges are taken on four k-points that include Γ, after a search for lower electronic states, which also tries spin in the main method, and in the others if the gap is narrow. A gap is between the last filled and the first empty level there, a defect's included. The smooth cutoff is centred at 570 eV, or 510 eV in HSE06. The cell's size and c/a are free, and it keeps its hexagonal shape. The cations are in one fixed quasi-random arrangement. Coordinations are Hoppe's effective ones, with their weighted bond lengths. The dopants' and vacancies' sites aren't searched again in the reversed state, so it can differ in energy. Uniform reversal is a climbing elastic band on which the columns of atoms along c are held in step. The atoms are otherwise free. A barrier is its top over the starting state. That top wasn't tested for a second unstable direction, so a lower way may lie beside it. The polarisation is half the charge that a reversal moves along c, by Berry phases. Those phases, and the images' and the reversed state's energies, are at (¼, ¼, ¼). The steepest slope is the field along c at which the band's own path would run downhill throughout. Nothing is relaxed in a field, so it only estimates the intrinsic coercive field. Real films switch by nuclei and moving walls, at lower fields. The free path holds no atoms, and its barrier depends on the cell's size. It was searched with PET-MAD, on which its way between the saddles rests. The other methods have only the saddle that is highest in the main one.", "known_errors": ["The checks against measurements give mean differences, for r²SCAN+rVV10 unless another method is named. Our marks were set beforehand. A value's is in brackets, and changes between compositions or stresses have to be within 50% of their size, with 80% going the right way.", "The polarisation, against the remanent one of AlScN, AlBN, AlYN, AlGdN, GaScN and ZnMgO films: 7% off on 15 values (mark 10%); the changes are 37% off; 6 of 6 go the right way. This met our marks.", "The steepest slope of a uniform reversal's energy against its polarisation, in stress-free cells, against alloy films' coercive fields: 4.0 times as large on 9 values (mark 50%). This missed our marks. In clamped AlScN it's 6 times. Films switch by nuclei and moving walls.", "That slope's relative changes, against those of coercive fields: the changes are 39% off; 12 of 14 go the right way. This met our marks.", "Barriers have no measured values. Other dopants weren't checked, nor the effects of vacancies.", "VASP's r²SCAN+rVV10 differs by 1% on 6 barriers (of 228 meV per formula unit on average).", "In undoped crystals, on 24 barriers (of 409 meV per formula unit on average), the differences from the RPA are 3% for r²SCAN+rVV10, 4% for r²SCAN, 8% for PBEsol, 4% for LDA and 2% for HSE06.", "The free path is searched twice, the second time harder, and the lower sound one is kept. ", "Our DFT code warns that the Berry phases' mesh is coarse, but 2×2×4 k-points changed 7 polarisations by 0.2% at most.", "Another quasi-random arrangement of the dopants changed 12 uniform barriers by 4% on average, and 19 meV per formula unit at most."], "starting_state": {"r²SCAN+rVV10": {"a_A": 3.271, "c_A": 5.176, "c_over_a": 1.583, "mean_u": 0.3902, "least_and_most_buckling_of_a_column_A": [0.19, 0.68], "volume_per_cation_site_A3": 23.98, "by_element": {"Zn": {"coordination": 3.9, "bond_A": 1.967, "bader_charge_e": 1.26}, "Mg": {"coordination": 3.9, "bond_A": 1.959, "bader_charge_e": 1.73}, "Na": {"coordination": 3.1, "bond_A": 2.187, "bader_charge_e": 0.85}, "O": {"coordination": 3.9, "bond_A": 1.971, "bader_charge_e": -1.45}}}, "gap_eV": {"r²SCAN+rVV10": 1.78, "HSE06": 3.02}}, "uniform_reversal": {"by the layered hexagonal structure": {"motion": "Each buckled layer flattens, and buckles the other way.", "barrier_meV_per_formula_unit": {"r²SCAN+rVV10": 46.3, "r²SCAN": 53.5, "PBEsol": 53.4, "LDA": 49.4, "HSE06": 62.2}, "polarisation_uC_per_cm2": {"r²SCAN+rVV10": 72.8, "r²SCAN": 72.7, "PBEsol": 73.0, "LDA": 74.9}, "steepest_slope_as_a_field_there_and_back_MV_per_cm": {"r²SCAN+rVV10": [10.1, 9.9], "r²SCAN": [11.8, 11.7], "PBEsol": [11.4, 11.0], "LDA": [10.9, 10.8]}, "reversed_state's_energy_meV_per_formula_unit": {"r²SCAN+rVV10": 12.7, "r²SCAN": 12.0, "PBEsol": 12.0, "LDA": 12.8}, "r²SCAN+rVV10": {"anions'_mean_travel_against_the_cations_A": 1.129, "effective_charge_of_an_anion_over_that_travel_e": -2.01, "images": {"charge_switched_uC_per_cm2": [0.0, 4.7, 11.6, 20.3, 31.1, 42.4, 61.3, 88.9, 108.8, 122.7, 133.1, 140.4, 145.6], "energy_meV_per_formula_unit": [0.0, 3.4, 13.1, 25.6, 35.0, 38.3, 32.2, 38.3, 46.3, 40.2, 27.4, 16.7, 12.7], "largest_force_left_eV_per_A": 0.05}}, "top": {"r²SCAN+rVV10": {"a_A": 3.408, "c_A": 4.615, "c_over_a": 1.354, "mean_u": 0.5454, "least_and_most_buckling_of_a_column_A": [-0.26, 0.13], "volume_per_cation_site_A3": 23.21, "by_element": {"Zn": {"coordination": 3.9, "bond_A": 1.986, "bader_charge_e": 1.28}, "Mg": {"coordination": 4.1, "bond_A": 1.988, "bader_charge_e": 1.74}, "Na": {"coordination": 3.4, "bond_A": 2.171, "bader_charge_e": 0.84}, "O": {"coordination": 4.0, "bond_A": 1.994, "bader_charge_e": -1.46}}}, "gap_eV": {"r²SCAN+rVV10": 1.54, "HSE06": 2.68}}}}, "lowest_free_path_found": {"search": "PET-MAD relaxed 10 paths, towards 1 reversed state. The one that was kept, by its r²SCAN+rVV10 top, began as the route by the layered hexagonal structure, taken as a moving front. It has 2 high summits in PET-MAD, of which r²SCAN+rVV10 refined 1.", "barrier_meV_per_formula_unit": {"r²SCAN+rVV10": 42.3, "r²SCAN": 49.6, "PBEsol": 49.9, "LDA": 45.5, "HSE06": 58.3}, "r²SCAN+rVV10": {"barrier_eV_per_cell": 2.03, "barrier_over_the_lowest_uniform_one": 0.91, "columns_at_the_top": {"under a fifth of the way": 0, "on their way": 23, "over four fifths of the way": 1}}, "top": {"r²SCAN+rVV10": {"a_A": 3.408, "c_A": 4.612, "c_over_a": 1.354, "mean_u": 0.5419, "least_and_most_buckling_of_a_column_A": [-0.27, 0.14], "volume_per_cation_site_A3": 23.19, "by_element": {"Zn": {"coordination": 3.9, "bond_A": 1.986, "bader_charge_e": 1.28}, "Mg": {"coordination": 4.1, "bond_A": 1.989, "bader_charge_e": 1.74}, "Na": {"coordination": 3.6, "bond_A": 2.193, "bader_charge_e": 0.84}, "O": {"coordination": 4.0, "bond_A": 1.995, "bader_charge_e": -1.46}}}, "gap_eV": {"r²SCAN+rVV10": 1.59, "HSE06": 2.73}}}, "changes": {"from": "ZnO with Mg on 33.3% of the cation sites, stress-free", "the barrier to uniform reversal by the layered hexagonal structure, in meV per formula unit": {"r²SCAN+rVV10": -4.9, "r²SCAN": -6.3, "PBEsol": -5.9, "LDA": -7.0, "HSE06": -7.8, "methods_agree_on_the_sign": "yes"}, "the barrier on the lowest free path found, in meV per formula unit": {"r²SCAN+rVV10": -8.8, "r²SCAN": -10.2, "PBEsol": -9.4, "LDA": -10.8, "HSE06": -11.7, "methods_agree_on_the_sign": "yes", "note": "The two paths differ in kind, as only one has its rows in step at its top."}, "the polarisation that reverses by the layered hexagonal structure, in μC/cm²": {"r²SCAN+rVV10": -9.7, "r²SCAN": -9.5, "PBEsol": -9.6, "LDA": -10.0, "methods_agree_on_the_sign": "yes"}}, "r²SCAN+rVV10_structure_at_the_top_by_the_layered_hexagonal_structure": {"cell_A": [[10.223, 0.0, 0.0], [0.0, 11.805, 0.0], [0.0, 0.0, 9.23]], "fractional_positions": {"Zn": "0.0028 0.9954 0.9573; 0.1674 0.2476 0.9485; 0.0045 0.1639 0.2178; 0.9990 0.9950 0.4622; 0.1688 0.2481 0.4705; 0.9989 0.1581 0.7043; 0.1672 0.9181 0.2100; 0.0036 0.5031 0.4409; 0.9949 0.7085 0.7056; 0.1694 0.9184 0.7074; 0.3312 0.1644 0.2025; 0.4968 0.4220 0.1982; 0.4957 0.2520 0.4532; 0.3348 0.4993 0.9382; 0.4984 0.7496 0.9573; 0.4939 0.9114 0.2103; 0.4961 0.7511 0.4619; 0.5011 0.9170 0.7081; 0.8328 0.2032 0.9608; 0.6607 0.1669 0.2137; 0.6639 0.9978 0.4509; 0.8325 0.2421 0.4564; 0.6607 0.1658 0.7065; 0.8321 0.9228 0.2068; 0.6623 0.4993 0.4662; 0.8258 0.7539 0.4489; 0.6632 0.6661 0.7085; 0.8235 0.9226 0.7134", "Mg": "0.1784 0.4063 0.2217; 0.0331 0.5167 0.0180; 0.1662 0.7521 0.9682; 0.1685 0.7509 0.4472; 0.3303 0.9975 0.9565; 0.4965 0.2478 0.9646; 0.3325 0.0017 0.4615; 0.3364 0.1658 0.7144; 0.5068 0.4159 0.7180; 0.3362 0.6625 0.2078; 0.3370 0.5000 0.4755; 0.3351 0.6704 0.7088; 0.6587 0.9952 0.9697; 0.8267 0.4097 0.2514; 0.8279 0.7555 0.9696; 0.6588 0.6683 0.2126", "Na": "0.1622 0.4165 0.7070; 0.9922 0.6747 0.2171; 0.8405 0.4102 0.7010; 0.6661 0.5040 0.9589", "O": "0.9996 0.9980 0.2403; 0.1698 0.2434 0.2439; 0.9974 0.1639 0.4801; 0.1618 0.4181 0.4702; 0.9985 0.9930 0.7323; 0.1625 0.2352 0.7301; 0.0082 0.1609 0.9950; 0.1701 0.4129 0.9917; 0.9958 0.4828 0.2150; 0.1788 0.7541 0.2289; 0.9977 0.6644 0.4969; 0.1666 0.9151 0.4851; 0.1694 0.7530 0.7424; 0.9962 0.6659 0.9654; 0.1664 0.9170 0.9853; 0.3325 0.0018 0.2392; 0.4952 0.2520 0.2270; 0.3361 0.1665 0.4948; 0.5022 0.4121 0.4938; 0.3341 0.9987 0.7332; 0.5013 0.2486 0.7445; 0.3310 0.1627 0.9763; 0.4864 0.4102 0.9779; 0.3350 0.4997 0.2508; 0.4940 0.7492 0.2412; 0.3295 0.6689 0.4881; 0.4995 0.9188 0.4840; 0.3442 0.5066 0.7192; 0.4998 0.7531 0.7315; 0.3298 0.6630 0.9824; 0.4919 0.9150 0.9878; 0.6609 0.0002 0.2269; 0.8318 0.2469 0.2220; 0.6651 0.1657 0.4800; 0.8403 0.4125 0.4633; 0.6606 0.0024 0.7478; 0.8337 0.2327 0.7519; 0.6583 0.1617 0.9930; 0.6671 0.4978 0.2381; 0.8152 0.7621 0.2316; 0.6651 0.6671 0.4774; 0.8292 0.9181 0.4904; 0.6677 0.5055 0.7260; 0.8234 0.7569 0.7439; 0.6630 0.6818 0.9974; 0.8332 0.9235 0.9833"}}, "run_times": ["one route's r²SCAN+rVV10 relaxations and elastic bands in our DFT code, with starts and steps from PET-MAD (94 atoms): 1,076 s on 8 vCPUs (Intel Xeon 6975P-C).", "a search for paths with PET-MAD, and its r²SCAN+rVV10 saddles in our DFT code, 2 runs (94 atoms): 2,182 to 5,275 s each on 16 vCPUs (AMD EPYC 9755).", "r²SCAN+rVV10 single points in our DFT code, with a search for lower electronic states and Bader charges (94 atoms): 562 s on 8 vCPUs (AMD EPYC 9755).", "the phases, bands and saddle relaxed again in r²SCAN, in our DFT code, with steps from PET-MAD (94 atoms): 511 s on 8 vCPUs (AMD EPYC 9755).", "r²SCAN single points in our DFT code, with a search for lower electronic states (94 atoms): 164 s on 8 vCPUs (AMD EPYC 9755).", "the phases, bands and saddle relaxed again in PBEsol, in our DFT code, with steps from PET-MAD (94 atoms): 395 s on 8 vCPUs (AMD EPYC 9755).", "PBEsol single points in our DFT code, with a search for lower electronic states (94 atoms): 108 s on 8 vCPUs (AMD EPYC 9755).", "the phases, bands and saddle relaxed again in LDA, in our DFT code, with steps from PET-MAD (94 atoms): 556 s on 8 vCPUs (AMD EPYC 9755).", "LDA single points in our DFT code, with a search for lower electronic states (94 atoms): 120 s on 8 vCPUs (AMD EPYC 9755).", "HSE06 single points in our DFT code, with a search for lower electronic states (94 atoms): 41 s on one H100.", "r²SCAN+rVV10 single points in our DFT code, with a search for lower electronic states and Berry phases (94 atoms): 222 s on 8 vCPUs (Intel Xeon 6975P-C).", "r²SCAN single points in our DFT code, with a search for lower electronic states and Berry phases (94 atoms): 339 s on 8 vCPUs (AMD EPYC 9755).", "PBEsol single points in our DFT code, with a search for lower electronic states and Berry phases (94 atoms): 148 s on 8 vCPUs (AMD EPYC 9755).", "LDA single points in our DFT code, with a search for lower electronic states and Berry phases (94 atoms): 163 s on 8 vCPUs (AMD EPYC 9755)."]}